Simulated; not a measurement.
{"formula": "Rb4Th2(P2Se6)3", "space_group": "P-1", "property": "electric field gradients and quadrupole couplings", "method": {"name": "r²SCAN+rVV10", "program": "dft", "known_error": "In our tests on 74 crystals, 83 quadrupole couplings of various elements lay typically 10% from the measured ones, and within 25% four times in five, though small ones can be far off."}, "notes": ["The gradients are for atoms at rest. Vzz is the tensor's principal value of largest size. A coupling is the size of eQVzz/h, for the isotope's tabulated quadrupole moment Q (Stone, IAEA, INDC(NDS)-0833, 2021). A site's number counts its element's sites in the structure's order.", "Spin–orbit coupling is left out, which can move the gradients at and beside Th. In our tests it moved some heavy elements' by next to nothing, and Bi's in Bi₂Se₃ by over half.", "We haven't compared a gradient at Th1 and Th2 with measurement, so the known error doesn't cover it.", "The remaining notes are on the crystal's structure and ground state.", "A measured crystal that otherwise matches it is reported with a distortion to a lower symmetry, which the calculated one lacks.", "The gap in r²SCAN+rVV10 is typically 20 to 30% too narrow, by our tests."], "caution": "Some of these results are doubtful; see the notes after them.", "values": {"sites": {"Rb1": {"Vzz_1e21_V_per_m2": -1.03, "asymmetry": 0.68, "Vzz_axis": "towards a neighbouring Se", "isotope": "87Rb", "quadrupole_coupling_size_MHz": 3.33, "highest_NQR_line_MHz": 1.79}, "Rb2": {"Vzz_1e21_V_per_m2": 3.12, "asymmetry": 0.81, "Vzz_axis": "at 90° to its shortest bond (to Se)", "isotope": "87Rb", "quadrupole_coupling_size_MHz": 10.1, "highest_NQR_line_MHz": 5.56}, "Rb3": {"Vzz_1e21_V_per_m2": -1.15, "asymmetry": 0.8, "Vzz_axis": "at 55° to its shortest bond (to Se)", "isotope": "87Rb", "quadrupole_coupling_size_MHz": 3.73, "highest_NQR_line_MHz": 2.05}, "Rb4": {"Vzz_1e21_V_per_m2": 2.38, "asymmetry": 0.56, "Vzz_axis": "at 75° to its shortest bond (to Se)", "isotope": "87Rb", "quadrupole_coupling_size_MHz": 7.69, "highest_NQR_line_MHz": 4.04}, "Th1": {"Vzz_1e21_V_per_m2": 7.84, "asymmetry": 0.82, "isotope": "229Th", "quadrupole_coupling_size_MHz": 590, "highest_NQR_line_MHz": 161}, "Th2": {"Vzz_1e21_V_per_m2": 12.8, "asymmetry": 0.52, "isotope": "229Th", "quadrupole_coupling_size_MHz": 964, "highest_NQR_line_MHz": 276}, "P1": {"Vzz_1e21_V_per_m2": -1.95, "asymmetry": 0.74}, "P2": {"Vzz_1e21_V_per_m2": 1.9, "asymmetry": 0.46}, "P3": {"Vzz_1e21_V_per_m2": -2.02, "asymmetry": 0.71}, "P4": {"Vzz_1e21_V_per_m2": -2.13, "asymmetry": 0.23}, "P5": {"Vzz_1e21_V_per_m2": 1.56, "asymmetry": 0.54}, "P6": {"Vzz_1e21_V_per_m2": -1.1, "asymmetry": 0.08}, "Se1": {"Vzz_1e21_V_per_m2": 42.2, "asymmetry": 0.08}, "Se2": {"Vzz_1e21_V_per_m2": 45.7, "asymmetry": 0.23}, "Se3": {"Vzz_1e21_V_per_m2": 41.4, "asymmetry": 0.16}, "Se4": {"Vzz_1e21_V_per_m2": 48.3, "asymmetry": 0.12}, "Se5": {"Vzz_1e21_V_per_m2": 39.0, "asymmetry": 0.14}, "Se6": {"Vzz_1e21_V_per_m2": 42.3, "asymmetry": 0.22}, "Se7": {"Vzz_1e21_V_per_m2": 41.3, "asymmetry": 0.26}, "Se8": {"Vzz_1e21_V_per_m2": 47.4, "asymmetry": 0.1}, "Se9": {"Vzz_1e21_V_per_m2": 48.2, "asymmetry": 0.1}, "Se10": {"Vzz_1e21_V_per_m2": 49.3, "asymmetry": 0.19}, "Se11": {"Vzz_1e21_V_per_m2": 45.9, "asymmetry": 0.19}, "Se12": {"Vzz_1e21_V_per_m2": 42.0, "asymmetry": 0.22}, "Se13": {"Vzz_1e21_V_per_m2": 43.7, "asymmetry": 0.17}, "Se14": {"Vzz_1e21_V_per_m2": 44.3, "asymmetry": 0.27}, "Se15": {"Vzz_1e21_V_per_m2": 43.7, "asymmetry": 0.21}, "Se16": {"Vzz_1e21_V_per_m2": 45.6, "asymmetry": 0.21}, "Se17": {"Vzz_1e21_V_per_m2": 48.7, "asymmetry": 0.13}, "Se18": {"Vzz_1e21_V_per_m2": 39.8, "asymmetry": 0.34}}}, "structure": {"cell": {"a": 10.3, "b": 10.546, "c": 16.693, "alpha": 90.4, "beta": 107.74, "gamma": 91.85}, "sites": [["Rb", "2i", 0.0239, 0.2521, 0.0321], ["Rb", "2i", 0.2585, 0.3186, 0.3705], ["Rb", "2i", 0.296, 0.8296, 0.6522], ["Rb", "2i", 0.4541, 0.7394, 0.9597], ["Th", "2i", 0.1948, 0.7755, 0.2784], ["Th", "2i", 0.2266, 0.2813, 0.6705], ["P", "2i", 0.0444, 0.9579, 0.7739], ["P", "2i", 0.0704, 0.5764, 0.4906], ["P", "2i", 0.2154, 0.085, 0.8512], ["P", "2i", 0.2739, 0.5695, 0.1218], ["P", "2i", 0.4599, 0.4948, 0.2152], ["P", "2i", 0.4911, 0.9285, 0.4466], ["Se", "2i", 0.0053, 0.9419, 0.351], ["Se", "2i", 0.0126, 0.2454, 0.4858], ["Se", "2i", 0.0313, 0.5647, 0.3518], ["Se", "2i", 0.0996, 0.7644, 0.7789], ["Se", "2i", 0.1105, 0.2711, 0.8271], ["Se", "2i", 0.1139, 0.0019, 0.1673], ["Se", "2i", 0.1237, 0.5171, 0.1871], ["Se", "2i", 0.2448, 0.4886, 0.0001], ["Se", "2i", 0.2734, 0.0296, 0.9793], ["Se", "2i", 0.2725, 0.5155, 0.5657], ["Se", "2i", 0.2945, 0.1129, 0.5379], ["Se", "2i", 0.2959, 0.7768, 0.1279], ["Se", "2i", 0.3574, 0.4507, 0.8195], ["Se", "2i", 0.3692, 0.7668, 0.4687], ["Se", "2i", 0.3741, 0.0831, 0.7886], ["Se", "2i", 0.3789, 0.0112, 0.3269], ["Se", "2i", 0.4181, 0.2947, 0.2186], ["Se", "2i", 0.468, 0.6175, 0.3277]], "relaxed_in": "r²SCAN+rVV10", "starting_structure": "a measured one from the Crystallography Open Database"}, "ground_state": {"method": "r²SCAN+rVV10", "program": "dft", "energy_above_hull_meV_per_atom": 0, "magnetic_order": "none"}, "notes_on_the_results": {"notes": ["Where the asymmetry is near 1, Vzz's sign and axis say little.", "The remaining notes are on the crystal's structure and ground state.", "The crystal's relaxation began in space group P1 with 60 atoms in the primitive cell, and ended within 0.03 Å of the higher symmetry of space group P-1."]}, "run_times": {"this_property": ["r²SCAN+rVV10 single point with electric field gradients (60 atoms, 24 k-points): 3.6 min on 16 vCPUs (Intel Xeon)."]}}